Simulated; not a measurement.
{"formula": "Cu2MgSnSe4", "space_group": "I-4", "property": "orbital make-up of the electronic states", "method": {"name": "r²SCAN, with Löwdin's projections of the states", "program": "our DFT code", "known_error": "In our tests on 61 crystals, our DFT code and VASP agreed within 0.05 eV on a centre and 1 point on a share nine times in ten, but another choice of orbitals often changes a share by 10 to 60% of itself, and typically moves a centre by 0.1 eV, or by 0.3 for an early metal's d and 0.7 for a metal's p."}, "notes": ["Our DFT code projects the states on free atoms' orbitals, made orthogonal by Löwdin's method, and our own script averages over energy, so counts and shares are approximate.", "A shell's centre is the mean energy of the middle 80% of its filled states, over all its element's atoms, and its marks are the means around their 10% and 90% points. Its count includes its share of the bonds, so a formally empty shell has one too.", "Energies are from the valence-band top, and states are counted down to −12 eV, or −17 for Sn 5s, Sn 5p and Se 4p. A shell may have gaps between its marks, so its centre is a mean and needn't be a level. Weight in a distant band can pull a mark far out, and the centre too.", "The shares of the highest filled and the lowest empty state are means over any states that are degenerate with them. Those within 0.3 eV can differ, since a flatter band nearby can outweigh that state.", "The rest of the states lies in shells that aren't named, such as most elements' outer s, or in no orbital, as between the atoms. At the lowest empty state it is so large that the named shells are a poor description. Most metals' empty p shells aren't projected on, so their neighbours' counts and shares take in part of that weight.", "These states are calculated without spin–orbit coupling, which would split Se 4p and Sn 5p, and could mix or swap the make-up of the band edges.", "The remaining notes are on the crystal's structure and ground state.", "The ground state's two gaps alone don't show whether spin–orbit coupling has inverted the bands.", "r²SCAN puts Cu's and Ag's filled d levels too high, so such a compound's gap is typically 0.6 to 1.1 eV too narrow, and can close."], "caution": "Some of these results are doubtful; see the notes after them.", "values": {"filled_shells": {"Cu 3d": {"electrons_per_atom": 9.8, "centre_eV": -1.75, "lower_mark_eV": -3.5, "upper_mark_eV": -0.7}, "Sn 5s": {"electrons_per_atom": 1.3, "centre_eV": -8.49, "lower_mark_eV": -14.1, "upper_mark_eV": -4.7}, "Sn 5p": {"electrons_per_atom": 2.0, "centre_eV": null, "lower_mark_eV": null, "upper_mark_eV": -1.9}, "Se 4p": {"electrons_per_atom": 4.9, "centre_eV": -3.52, "lower_mark_eV": -5.4, "upper_mark_eV": -0.9}}, "shares_within_0.3_eV_of_the_valence_band_top_percent": {"Se 4p": 48, "Cu 3d": 48, "Sn 5p": 1, "the rest": 4}, "shares_within_0.3_eV_of_the_conduction_band_bottom_percent": {"Se 4p": 38, "Sn 5s": 18, "Cu 3d": 11, "the rest": 33}, "shares_of_the_highest_filled_state_percent": {"Se 4p": 52, "Cu 3d": 46, "the rest": 2}, "shares_of_the_lowest_empty_state_percent": {"Se 4p": 29, "Sn 5s": 19, "Cu 3d": 8, "the rest": 44}}, "structure": {"cell": {"a": 5.754, "c": 11.597}, "sites": [["Cu", "2a", 0, 0, 0], ["Cu", "2c", 0, 0.5, 0.25], ["Mg", "2b", 0, 0, 0.5], ["Sn", "2d", 0, 0.5, 0.75], ["Se", "8g", 0.2267, 0.25, 0.1239]], "relaxed_in": "r²SCAN", "starting_structure": "a calculated one from the Open Quantum Materials Database"}, "ground_state": {"method": "r²SCAN", "program": "our DFT code", "energy_above_hull_meV_per_atom": 21, "magnetic_order": "none"}, "notes_on_the_results": {"notes": ["Part of Sn 5p lies far down, among the s bands, which pull its lower mark down to −13.6 eV, and can pull its centre too, which comes out at −5.67 eV, so neither is given as a value.", "At the conduction-band bottom the band is so light that few k-points lie near it, so the shares within 0.3 eV of it may be off by 10 points."]}, "run_times": {"this_property": ["Our DFT code, r²SCAN single point with density of states (8 atoms, 6×6×6 k-mesh, 11×11×11 k-mesh for the density of states): 25 s on 16 vCPUs (AMD EPYC)."]}}